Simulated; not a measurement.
{"formula": "NiPo2", "space_group": "P-3m1", "property": "relaxed structure and formation energy", "method": {"name": "r²SCAN+rVV10", "program": "our DFT code", "known_error": "On layered crystals in our tests, it missed measured formation enthalpies by 0.08 eV per atom and volumes by 1.9% on average."}, "notes": ["DFT took every step of the relaxation. No distortion of lower symmetry was looked for, except any that an order of spins or orbitals brings, so the crystal may be unstable against one.", "The values with spin–orbit coupling rest on a further run, with no atom moved. All the others leave it out. In our tests on six compounds, our DFT code and VASP differed by 0.01 eV per atom on average in the coupling's effect on the formation energy.", "The hull is built from a list of measured and predicted phases of these elements, in the same method. Most of those were relaxed by a learned potential and then loosely by DFT, which in a few left the potential's cell as it was.", "In our tests the cohesive energies of 22 transition metals missed by 0.4 eV per atom on average, and a compound carries its elements' errors in proportion.", "Without spin–orbit coupling, which lowers free atoms of Tl, Pb, Bi and Po, the cohesive energy is too high.", "The density takes Po's mass number as 209.", "The states at the Fermi level are averaged over about 0.1 eV.", "Nearly all the compounds of Po from which the hull is built are copies of like elements' compounds, so a missing competing phase is likelier than usual.", "Polonium has no stable isotope, so this crystal is radioactive."], "values": {"formation_energy_eV_per_atom": -0.091, "energy_above_hull_meV_per_atom": 0, "cohesive_energy_eV_per_atom": 3.36, "band_gap_eV": 0.0, "states_at_fermi_level_per_eV_per_atom": 0.56, "unenhanced_sommerfeld_coefficient_mJ_per_K2_per_mol_of_atoms": 1.33, "density_g_per_cm3": 10.45, "volume_Å3_per_atom": 25.24, "magnetic_order": "none", "formation_energy_with_spin_orbit_eV_per_atom": -0.048, "band_gap_with_spin_orbit_eV": 0.0, "states_at_fermi_level_with_spin_orbit_per_eV_per_atom": 0.57, "dimensions_of_bonding": 2, "is_polar": false, "nearest_neighbours_Å": {"Ni–Po": 2.66}, "neighbours": {"Ni": "6 Po at 2.66 Å [octahedron, angles 84 to 96°]", "Po": "3 Ni at 2.66 Å"}, "shortest_distances_of_other_pairs_Å": {"Po–Po": 3.56, "Ni–Ni": 3.96}, "lowest_mixture_of_other_formulas": [{"formula": "Ni23Po42", "space_group": "P-1", "share_of_atoms": 0.942, "formation_energy_eV_per_atom": -0.078, "structure_is_by_analogy": true}, {"formula": "Po", "space_group": "P3_221", "share_of_atoms": 0.058, "formation_energy_eV_per_atom": -0.024, "lies_below_the_elements_reference": true, "structure_is_by_analogy": true}], "energy_above_that_mixture_meV_per_atom": -16}, "structure": {"cell": {"a": 3.962, "c": 5.57}, "sites": [["Ni", "1a", 0, 0, 0], ["Po", "2d", "1/3", "2/3", 0.2455]], "relaxed_in": "r²SCAN+rVV10", "before_relaxation": {"source": "a guess, made by putting other elements into another crystal's structure, with its cell estimated from like compounds, by learned potentials and a fit to DFT's volumes", "space_group": "P-3m1", "cell": {"a": 4.017, "c": 5.556}, "sites": [["Ni", "1a", 0, 0, 0], ["Po", "2d", "1/3", "2/3", 0.2449]]}}, "notes_on_the_results": {"notes": ["The strongest bonds, judged by their lengths, form layers, and the shortest contact between those is Po–Po at 3.64 Å.", "The formation energy is relative to ferromagnetic fcc Ni and simple cubic Po.", "Another structure of this formula, one built by analogy in space group C2/m, lies 1 meV per atom above the crystal, which counts as a tie, and has nearly the same volume.", "The relaxed crystal is itself among the listed phases, one built by analogy with a form of NiTe₂.", "No lower state came from starting with parallel or opposed spins. The relaxation ended with a net 0.05 μB in its cell of 3 atoms, which counts as only a trace, so the final run had no spin."]}, "run_times": {"relaxation_and_ground_state": ["Our DFT code, r²SCAN+rVV10 single point, 8 runs: from 3 s (3 atoms, 576 k-points, light settings) to 14 s (3 atoms, 525 k-points, spin-polarised, light settings) on 4 vCPUs (AMD EPYC), summing to 70 s.", "Our DFT code, r²SCAN+rVV10 single point, 2 runs (6 atoms, 288 k-points, spin-polarised, light settings): 22 to 24 s each on 16 vCPUs (Intel Xeon).", "Our DFT code, r²SCAN+rVV10 relaxation, 2 runs (3 atoms, 486 k-points, spin-polarised): 4.6 min (18 steps) and 5.3 min (19 steps) on 4 vCPUs (AMD EPYC).", "Our DFT code, r²SCAN+rVV10 relaxation (3 atoms, 3,468 k-points, 13 steps): 55 s on 16 vCPUs (AMD EPYC).", "Our DFT code, r²SCAN+rVV10 single point with band energies (3 atoms, 700 k-points, bands at 377 k-points): 14 s on 4 vCPUs (AMD EPYC).", "Our DFT code, r²SCAN+rVV10 single point with density of states (3 atoms, 2,304 k-points): 20 s on 4 vCPUs (AMD EPYC).", "Our DFT code, r²SCAN+rVV10+SOC single point with density of states (3 atoms, 2,304 k-points): 65 s on 16 vCPUs (Intel Xeon).", "Together these used 91 vCPU-minutes."]}}